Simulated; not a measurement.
{"film": "amorphous Sc₂O₃", "guest": "Sb", "method": "Plane-wave PAW DFT in our DFT code, at Γ, in fixed periodic cells with one added atom of the guest. Many starts were proposed by a learned potential, and r²SCAN found every structure here, with a cutoff of 330 eV, coarse grids and a held total spin. Energies are single points at those structures, with a free spin and the program's search for lower electronic states, in r²SCAN, r²SCAN+rVV10 and PBEsol at 570 eV, and in HSE06 and DD-PBE0 at 510 eV. (The cutoffs are smooth, and the program's warnings quote their upper ends, 10% higher.) Another method may prefer another site, spin or path than r²SCAN's. DD-PBE0 is PBE0 with 1/ε∞ of exact exchange, here 0.23. A full shell with a wide gap was tested for a magnetic state only in r²SCAN. There is no spin–orbit coupling, and no thermal or zero-point term. A cell's highest filled and lowest empty Kohn–Sham levels are given where they lie at the guest, shifted for its images, which can put them outside the gap.", "cells": "The film is modelled by 6 periodic cells, with no surface, which were chosen from 11 for a low energy and a wide gap. First the learned potential PET-MAD-S 1.6 quenched them from the melt at a median rate of about 300 K/ps, with springs to keep hot anions from pairing. r²SCAN, in an earlier build of our DFT code, then aged each by keeping whichever of over 100 local disturbances lowered it, and r²SCAN+rVV10 relaxed it to zero stress. This record uses 1 of them. Cell 2 is left out, as its film partly crystallised during the searches.", "check_against_measurements": "We found no measured energy of solution or charge level to check these against. Ten ions' bonds in silica, two silicate glasses and As₂Se₃ were a mean of 3.7% from those in X-ray absorption, and mostly too long, which missed our mark of 3%. The measured ions have compensating charges nearby, which these lack, and six are in a glass of another composition.", "known_errors": "Cells scatter by a median 0.14 eV, and in 10 trials another seed's first search moved the stablest energy by a mean of 0.15 eV (each about 6% of a typical one), and at worst by 0.65 eV. In cells four times as large, 9 energies at charge +1 moved by a mean of 0.02 eV (about 1%), 16 at +2 by 0.10 eV (2%), and 10 at higher charges by 0.25 eV (5%), and at worst by 0.53 eV. About a tenth of charged sites have a potential that is centred away from the guest, and can be further off. VASP's r²SCAN, at the same structures, differed from 21 energies of solution by a mean of 0.04 eV (1.5%). A search twice as hard found a site over 0.1 eV lower for 16 of 81 charges, and ended that much higher for 3. Real films have rarer and deeper sites, and other defects, than a few small cells do, and their density may differ.", "film_alone": {"atoms_in_a_cell": {"O": 63, "Sc": 42}, "density_g_per_cm3": 3.89, "r²SCAN_permittivity_at_Γ_as_a_median_of_three_cells": {"static": 20.17, "optical": 4.29}, "gap_at_Γ_eV": {"r²SCAN": 4.3, "r²SCAN+rVV10": 4.28, "PBEsol": 3.77, "HSE06": 5.52, "DD-PBE0": 6.09}}, "definitions": "An energy of solution is that of moving one atom from its own crystal (rhombohedral Sb, relaxed in each semilocal method on a dense mesh), or from the vacuum, to the lowest site found in a cell. Any electrons go to or from the middle of that method's gap. A real contact sets another Fermi level, and each eV higher adds the charge × 1 eV, so a negative energy needn't mean that the metal dissolves. A charge is the whole cell's, and needn't be the guest's oxidation state. Its images are corrected by Kumagai and Oba's scheme. Charges from −1 to +5 were tried. A learned potential relaxed over 100 starts in a cell, in its voids and its bonds, and at each charge r²SCAN relaxed the lowest few and some others. The guest replaces no atom, so a slow reaction with the film could end lower. A charge has values only if r²SCAN leaves no loose electron, hole or spin in the film in at least half of the cells, though the film's own bonds may take up or give a pair of electrons. A level under 0 or over the gap lies in a band. Two of the film's atoms count as bonded up to 0.33 Å over their covalent radii's sum, unless both are Si, Ge, B or P and they share two or more N, O or C neighbours. A bond is listed as broken or made only if their distance also changes by over 0.5 Å, and a metal's contacts with metals, Si or Ge aren't listed.", "references'_moments_μB": {"the_free_atom": 3.0}, "methods_agree_on": {"the_sign_from_its_crystal": true, "the_sign_from_the_free_atom": true}, "run_times": ["the guest's starting places, by geometry alone: 6 s on 4 vCPUs (AMD EPYC 9755).", "relaxations with a learned potential, and not DFT, 14 runs (106 atoms): 6 to 21 s each on one shared H100.", "relaxations at each charge, in r²SCAN at the searches' cutoff, in our DFT code (106 atoms): 194 s on one H100.", "relaxations at each charge, in r²SCAN at the searches' cutoff, in our DFT code (106 atoms): 1,757 s on 4 vCPUs (AMD EPYC 9755).", "single points in r²SCAN, then r²SCAN+rVV10, then PBEsol, with the search for lower states, in our DFT code, 8 runs (105 to 106 atoms): 90 to 420 s each on 8 vCPUs (AMD EPYC, AMD EPYC 9755).", "single points in HSE06, then DD-PBE0, with the search for lower states, in our DFT code (105 atoms): 23 s on one H200.", "relaxations of the film with the guest taken out, in r²SCAN at the searches' cutoff, in our DFT code (105 atoms): 1,022 s on 4 vCPUs (AMD EPYC 9755).", "single points in r²SCAN, with the search for lower states, in our DFT code (105 atoms): 560 s on 8 vCPUs (AMD EPYC 9755).", "single points in HSE06, then DD-PBE0, with the search for lower states, in our DFT code, 7 runs (106 atoms): 17 to 63 s each on one H100.", "the free atom in r²SCAN, in our DFT code (1 atoms): 38 s on 8 vCPUs (AMD EPYC).", "the free atom in r²SCAN+rVV10, in our DFT code (1 atoms): 64 s on 8 vCPUs (AMD EPYC).", "the free atom in PBEsol, in our DFT code (1 atoms): 25 s on 8 vCPUs (AMD EPYC).", "the free atom in HSE06, in our DFT code (1 atoms): 30 s on 8 vCPUs (AMD EPYC).", "the free atom in DD-PBE0, in our DFT code (1 atoms): 101 s on 8 vCPUs (Intel Xeon).", "the guest's own crystal, relaxed in r²SCAN, in our DFT code (2 atoms): 23 s on 8 vCPUs (AMD EPYC).", "the guest's own crystal, relaxed in r²SCAN+rVV10, in our DFT code (2 atoms): 21 s on 8 vCPUs (AMD EPYC).", "the guest's own crystal, relaxed in PBEsol, in our DFT code (2 atoms): 15 s on 8 vCPUs (AMD EPYC)."]}